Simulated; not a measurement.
{"formula": "MgMo3S4", "space_group": "P-1", "property": "infrared spectrum", "method": {"name": "r²SCAN, from the harmonic vibrations at Γ and the Born charges", "program": "dft", "known_error": "In our tests of r²SCAN on 200 measured infrared and Raman lines of 41 crystals, half of the frequencies were within 1.6% and nine in ten within 7%, soft ones worst, but no intensity was compared with a measurement."}, "notes": ["By symmetry, the optical modes are 24Ag, seen in Raman spectra alone; and 21Au, seen in infrared spectra alone.", "Only a few kinds of bond are examined in naming a mode's motion, so it may also stretch others.", "The lines are at their harmonic, transverse frequencies. Stability away from Γ wasn't calculated. Intensities are areas, averaged over directions and for a mole of the formula as it's written. A relative one has the largest as 100, and is null where symmetry forbids the line. Only the main shares of the kinetic energy are given.", "The remaining notes are on the crystal's structure and ground state.", "The gap in r²SCAN is typically 20 to 30% too narrow, by our tests."], "caution": "Some of these results are doubtful; see the notes after them.", "values": {"infrared_active_lines": 21, "strongest_line_cm-1": 429, "its_intensity_km_per_mol": 442, "total_intensity_km_per_mol": 2323, "highest_polar_longitudinal_frequency_cm-1": 446, "lines": [{"frequency_cm-1": 86, "symmetry": "Au", "relative_intensity": 58, "raman_active": false, "kinetic_energy": "Mg 91%", "motion": "stretches Mg–S"}, {"frequency_cm-1": 110, "symmetry": "Ag", "relative_intensity": null, "raman_active": true, "kinetic_energy": "Mg 54%, S 27%, Mo 18%"}, {"frequency_cm-1": 124, "symmetry": "Ag", "relative_intensity": null, "raman_active": true, "kinetic_energy": "Mo 52%, S 45%"}, {"frequency_cm-1": 136, "symmetry": "Ag", "relative_intensity": null, "raman_active": true, "kinetic_energy": "Mo 46%, S 37%, Mg 17%"}, {"frequency_cm-1": 146, "symmetry": "Ag", "relative_intensity": null, "raman_active": true, "kinetic_energy": "Mo 45%, Mg 29%, S 26%"}, {"frequency_cm-1": 152, "symmetry": "Ag", "relative_intensity": null, "raman_active": true, "kinetic_energy": "Mg 85%", "motion": "stretches Mg–S"}, {"frequency_cm-1": 167, "symmetry": "Au", "relative_intensity": 87, "raman_active": false, "kinetic_energy": "Mg 88%", "motion": "stretches Mg–S"}, {"frequency_cm-1": 195, "symmetry": "Au", "relative_intensity": 12, "raman_active": false, "kinetic_energy": "S 44%, Mo 34%, Mg 21%"}, {"frequency_cm-1": 200, "symmetry": "Ag", "relative_intensity": null, "raman_active": true, "kinetic_energy": "S 50%, Mo 48%"}, {"frequency_cm-1": 202, "symmetry": "Au", "relative_intensity": 1, "raman_active": false, "kinetic_energy": "S 71%, Mo 28%"}, {"frequency_cm-1": 215, "symmetry": "Ag", "relative_intensity": null, "raman_active": true, "kinetic_energy": "Mo 54%, S 32%"}, {"frequency_cm-1": 216, "symmetry": "Au", "relative_intensity": 12, "raman_active": false, "kinetic_energy": "S 60%, Mo 40%"}, {"frequency_cm-1": 221, "symmetry": "Ag", "relative_intensity": null, "raman_active": true, "kinetic_energy": "Mo 84%"}, {"frequency_cm-1": 227, "symmetry": "Au", "relative_intensity": 5, "raman_active": false, "kinetic_energy": "Mo 50%, S 49%"}, {"frequency_cm-1": 230, "symmetry": "Au", "relative_intensity": 8, "raman_active": false, "kinetic_energy": "S 52%, Mo 46%"}, {"frequency_cm-1": 233, "symmetry": "Ag", "relative_intensity": null, "raman_active": true, "kinetic_energy": "S 50%, Mo 41%"}, {"frequency_cm-1": 239, "symmetry": "Ag", "relative_intensity": null, "raman_active": true, "kinetic_energy": "Mo 51%, S 45%"}, {"frequency_cm-1": 242, "symmetry": "Au", "relative_intensity": 17, "raman_active": false, "kinetic_energy": "S 71%, Mo 25%"}, {"frequency_cm-1": 248, "symmetry": "Ag", "relative_intensity": null, "raman_active": true, "kinetic_energy": "S 77%, Mo 21%"}, {"frequency_cm-1": 254, "symmetry": "Au", "relative_intensity": 20, "raman_active": false, "kinetic_energy": "S 78%, Mo 21%", "motion": "stretches Mo–S"}, {"frequency_cm-1": 256, "symmetry": "Ag", "relative_intensity": null, "raman_active": true, "kinetic_energy": "S 67%, Mo 27%", "motion": "stretches Mo–S"}, {"frequency_cm-1": 261, "symmetry": "Au", "relative_intensity": 8, "raman_active": false, "kinetic_energy": "Mo 63%, S 36%"}, {"frequency_cm-1": 265, "symmetry": "Ag", "relative_intensity": null, "raman_active": true, "kinetic_energy": "S 54%, Mo 43%"}, {"frequency_cm-1": 276, "symmetry": "Au", "relative_intensity": 11, "raman_active": false, "kinetic_energy": "S 87%", "motion": "stretches Mo–S"}, {"frequency_cm-1": 281, "symmetry": "Ag", "relative_intensity": null, "raman_active": true, "kinetic_energy": "S 64%, Mo 35%"}, {"frequency_cm-1": 291, "symmetry": "Ag", "relative_intensity": null, "raman_active": true, "kinetic_energy": "S 64%, Mo 30%", "motion": "stretches Mo–S"}, {"frequency_cm-1": 293, "symmetry": "Au", "relative_intensity": 7, "raman_active": false, "kinetic_energy": "S 51%, Mo 48%"}, {"frequency_cm-1": 293, "symmetry": "Ag", "relative_intensity": null, "raman_active": true, "kinetic_energy": "S 50%, Mo 47%"}, {"frequency_cm-1": 294, "symmetry": "Au", "relative_intensity": 19, "raman_active": false, "kinetic_energy": "S 50%, Mo 38%"}, {"frequency_cm-1": 300, "symmetry": "Ag", "relative_intensity": null, "raman_active": true, "kinetic_energy": "Mo 53%, S 42%"}, {"frequency_cm-1": 302, "symmetry": "Au", "relative_intensity": 10, "raman_active": false, "kinetic_energy": "S 50%, Mo 47%"}, {"frequency_cm-1": 318, "symmetry": "Au", "relative_intensity": 17, "raman_active": false, "kinetic_energy": "Mo 62%, S 35%", "motion": "stretches Mo–S"}, {"frequency_cm-1": 319, "symmetry": "Ag", "relative_intensity": null, "raman_active": true, "kinetic_energy": "S 53%, Mo 46%", "motion": "stretches Mo–S"}, {"frequency_cm-1": 320, "symmetry": "Au", "relative_intensity": 16, "raman_active": false, "kinetic_energy": "S 58%, Mo 39%", "motion": "stretches Mo–S"}, {"frequency_cm-1": 329, "symmetry": "Ag", "relative_intensity": null, "raman_active": true, "kinetic_energy": "S 52%, Mo 48%", "motion": "stretches Mo–S"}, {"frequency_cm-1": 344, "symmetry": "Au", "relative_intensity": 15, "raman_active": false, "kinetic_energy": "Mo 49%, S 49%", "motion": "stretches Mo–S"}, {"frequency_cm-1": 351, "symmetry": "Ag", "relative_intensity": null, "raman_active": true, "kinetic_energy": "S 50%, Mo 38%", "motion": "stretches Mo–S"}, {"frequency_cm-1": 352, "symmetry": "Au", "relative_intensity": 10, "raman_active": false, "kinetic_energy": "S 54%, Mo 25%, Mg 21%", "motion": "stretches Mo–S"}, {"frequency_cm-1": 358, "symmetry": "Ag", "relative_intensity": null, "raman_active": true, "kinetic_energy": "S 67%, Mo 20%", "motion": "stretches Mo–S"}, {"frequency_cm-1": 374, "symmetry": "Au", "relative_intensity": 62, "raman_active": false, "kinetic_energy": "S 61%, Mo 26%", "motion": "stretches Mo–S"}, {"frequency_cm-1": 378, "symmetry": "Ag", "relative_intensity": null, "raman_active": true, "kinetic_energy": "S 71%, Mg 15%", "motion": "stretches Mo–S"}, {"frequency_cm-1": 386, "symmetry": "Au", "relative_intensity": 31, "raman_active": false, "kinetic_energy": "S 75%, Mo 25%", "motion": "stretches Mo–S"}, {"frequency_cm-1": 388, "symmetry": "Ag", "relative_intensity": null, "raman_active": true, "kinetic_energy": "S 80%, Mo 20%", "motion": "stretches Mo–S"}, {"frequency_cm-1": 429, "symmetry": "Au", "relative_intensity": 100, "raman_active": false, "kinetic_energy": "S 74%", "motion": "stretches Mo–S"}, {"frequency_cm-1": 431, "symmetry": "Ag", "relative_intensity": null, "raman_active": true, "kinetic_energy": "S 74%", "motion": "stretches Mo–S"}]}, "structure": {"cell": {"a": 6.691, "b": 6.627, "c": 6.571, "alpha": 98.09, "beta": 90.94, "gamma": 100.07}, "sites": [["Mg", "2i", 0.1026, 0.291, -0.0169], ["Mo", "2i", 0.2359, 0.0313, 0.4164], ["Mo", "2i", 0.3962, 0.7282, 0.5411], ["Mo", "2i", 0.4562, 0.0957, 0.7694], ["S", "2i", 0.1128, 0.8767, 0.7312], ["S", "2i", 0.2101, 0.673, 0.2027], ["S", "2i", 0.2894, 0.3616, 0.636], ["S", "2i", 0.402, 0.2061, 0.1441]], "relaxed_in": "r²SCAN", "starting_structure": "a calculated one from the Materials Project"}, "ground_state": {"method": "r²SCAN", "program": "dft", "energy_above_hull_meV_per_atom": 0, "magnetic_order": "none"}, "notes_on_the_results": {"notes": ["The second strongest line, at 167 cm⁻¹, is 87% as strong as the strongest, so a small error could make them change places.", "The Born charges, as means over directions and each element's atoms, are 3.04 for Mg, 0.74 for Mo and −1.31 for S. A line's dipole needn't follow from the mean Born charges, since their principal values run from 2.38 to 3.52 for Mg, from −0.12 to 2.27 for Mo and from −3.12 to 0.18 for S.", "The remaining notes are on the crystal's structure and ground state.", "The crystal's relaxation moved far from the starting structure."]}, "run_times": {"this_property": ["r²SCAN DFPT Γ-point phonons, permittivity and Born charges with their ground state (16 atoms, 90 k-points, further k-points of its own for the field's response): 74 s on 16 vCPUs (AMD EPYC)."]}}